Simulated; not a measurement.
{"formula": "V4Ru5Si", "space_group": "P4/mmm", "property": "plasma frequency and Fermi velocity", "method": {"name": "r²SCAN", "program": "The DFT code and BoltzTraP2 26.3.1", "known_error": "In our tests on 28 metals, its plasma frequencies missed the measured ones by 13% in the median and were mostly too high, most of all in the magnets Fe and FeSn, at 1.7 and 2.6 times the measured."}, "notes": ["BoltzTraP2 interpolated the bands from 2530 irreducible k-points. The sums over the Fermi surface are at 300 K, without spin–orbit coupling. The plasma frequency is Drude's, unscreened. All electrons are taken to have one mean free path λ, which isn't calculated. Correlations that make electrons heavier are left out.", "These are the figures of the magnetic order that is given, and can change much with that order.", "The remaining notes are on the crystal's structure and ground state.", "r²SCAN can give a metal moments that are too large, or that the real one lacks, and can choose the wrong order."], "caution": "The crystal's structure or ground state is in some doubt; see the notes after the results.", "values": {"plasma_frequency_eV": 4.22, "rms_fermi_velocity_1e5_m_per_s": 3.26, "resistivity_times_mean_free_path_1e-16_ohm_m2": 10.4, "lowest_plasma_frequency_eV": 2.5, "highest_plasma_frequency_eV": 4.86, "resistivity_times_mean_free_path_along_best_axis_1e-16_ohm_m2": 8.1, "resistivity_times_mean_free_path_along_worst_axis_1e-16_ohm_m2": 23.6, "spin_polarisation_of_current_percent": 25}, "structure": {"cell": {"a": 2.969, "c": 14.987}, "sites": [["V", "2g", 0, 0, 0.1006], ["V", "2g", 0, 0, 0.3024], ["Ru", "1c", 0.5, 0.5, 0], ["Ru", "2h", 0.5, 0.5, 0.2], ["Ru", "2h", 0.5, 0.5, 0.4063], ["Si", "1b", 0, 0, 0.5]], "relaxed_in": "r²SCAN", "starting_structure": "a calculated one from the Alexandria database"}, "ground_state": {"method": "r²SCAN", "program": "dft", "energy_above_hull_meV_per_atom": 55, "magnetic_order": "ferromagnetic", "kind_of_order_is_decided_in_this_method": false}, "notes_on_the_results": {"notes": ["The plasma frequency is 4.86 eV in the ab plane and 2.50 along c, with a root mean square of 4.22.", "The resistivity times λ is 8.10 × 10⁻¹⁶ Ω m² in the ab plane and 23.6 along c, with a harmonic mean of 10.4.", "The mean plasma frequency is 3.34 eV for the majority spin and 2.58 eV for the minority spin, which add in squares. In these sums the two spins have 0.72 and 0.13 states per eV and atom, with root-mean-square velocities of 2.81 and 5.00 × 10⁵ m/s. With one relaxation time, the current's spin polarisation is 25%, in favour of the majority spin.", "The remaining notes are on the crystal's structure and ground state.", "The magnetic order is undecided, since the lowest states are too close to rank with confidence."]}, "run_times": {"this_property": ["r²SCAN single point with band energies, 14 runs (10 atoms, 676 k-points, spin-polarised): from 14 s (bands at 70 k-points) to 37 s (bands at 320 k-points) on 16 vCPUs (AMD EPYC), summing to 6.0 min.", "BoltzTraP2, band interpolation and Boltzmann transport, 5 runs (10 atoms): from 11 s (23 bands, 156 irreducible k-points) to 64 s (25 bands, 2,530 irreducible k-points) on 4 vCPUs (AMD EPYC), summing to 1.9 min.", "Together these used 1.7 vCPU-hours."]}}